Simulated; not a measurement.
{"formula": "MgPt", "space_group": "P4/mmm", "property": "Bader charges", "method": {"name": "r²SCAN, with Bader's analysis of the density", "program": "our DFT code", "known_error": "In our tests on over 100 crystals, our DFT code's and VASP's mean charges of an element differed by 0.01 e in the median, and by about 0.3 e at most, in perchlorates, where our DFT code's match a calculation with all the electrons."}, "notes": ["A Bader charge is not an oxidation state: in a salt it's usually smaller, and in an alloy it also counts how the atoms share the space.", "Our own script averages the atoms' charges, and gives any maximum of the density on a bond between two like atoms of a non-metal or metalloid to those atoms.", "Electrons between the atoms, as in an electride, count as an atom's unless the density has a maximum there.", "The values leave out spin–orbit coupling."], "structure": {"cell": {"a": 3.207, "c": 3.006}, "sites": [["Mg", "1a", 0, 0, 0], ["Pt", "1d", 0.5, 0.5, 0.5]], "relaxed_in": "r²SCAN", "starting_structure": "a calculated one from the Open Quantum Materials Database"}, "values": {"mean_charges_e": {"Mg": 1.63, "Pt": -1.63}, "mean_basin_volumes_Å3": {"Mg": 5.0, "Pt": 25.9}}, "ground_state": {"method": "r²SCAN", "program": "our DFT code", "energy_above_hull_meV_per_atom": 23, "magnetic_order": "none"}, "notes_on_the_results": {"notes": ["The remaining notes are on the crystal's structure and ground state.", "The crystal's relaxation began in space group Pmma with 4 atoms in the primitive cell, and ended within 0.03 Å of the higher symmetry of space group P4/mmm.", "The crystal lies 23 meV per atom above another structure of this formula, one built by analogy with a form of PtZn, in space group P4/mmm too, with much the same sites."]}, "run_times": {"this_property": ["Our DFT code, r²SCAN single point with Bader charges (2 atoms, 6,750 k-points): 9 s on 4 vCPUs (AMD EPYC)."]}}